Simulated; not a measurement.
{"formula": "Ca4ZrTi3Si4O20", "space_group": "P-1", "property": "Bader charges", "method": {"name": "r²SCAN, with Bader's analysis of the density", "program": "our DFT code", "known_error": "In our tests on over 100 crystals, our DFT code's and VASP's mean charges of an element differed by 0.01 e in the median, and by about 0.3 e at most, in perchlorates, where our DFT code's match a calculation with all the electrons."}, "notes": ["Sites are numbered by element in the order of the structure's list, and are given only where an element's atoms differ by 0.05 e or more.", "A Bader charge is not an oxidation state: in a salt it's usually smaller, and in an alloy it also counts how the atoms share the space.", "Our own script averages the atoms' charges, and gives any maximum of the density on a bond between two like atoms of a non-metal or metalloid to those atoms.", "The remaining notes are on the crystal's structure and ground state.", "In a wide-gap oxide of Ti, V, Nb, Ta, Mo or W, the gap in r²SCAN is typically 0 to 15% below the measured edge of absorption, by our tests."], "values": {"mean_charges_e": {"Ca": 1.64, "Zr": 2.74, "Ti": 2.4, "Si": 3.31, "O": -1.49}, "charges_of_unlike_sites_e": {"O1": -1.55, "O2": -1.54, "O3": -1.26, "O4": -1.57, "O5": -1.55, "O6": -1.58, "O7": -1.53, "O8": -1.2, "O9": -1.54, "O10": -1.55}, "mean_basin_volumes_Å3": {"Ca": 12.0, "Zr": 9.8, "Ti": 6.8, "Si": 2.8, "O": 14.4}}, "structure": {"cell": {"a": 5.425, "b": 5.526, "c": 13.159, "alpha": 92.05, "beta": 92.8, "gamma": 106.16}, "sites": [["Ca", "2i", 0.0343, 0.6913, 0.372], ["Ca", "2i", 0.4828, 0.811, 0.1501], ["Zr", "1a", 0, 0, 0], ["Ti", "1h", 0.5, 0.5, 0.5], ["Ti", "2i", 0.2501, 0.2476, 0.2541], ["Si", "2i", 0.1946, 0.5588, 0.8676], ["Si", "2i", 0.3065, 0.9455, 0.62], ["O", "2i", 0.0901, 0.5037, 0.1937], ["O", "2i", 0.0954, 0.9541, 0.7047], ["O", "2i", 0.2185, 0.059, 0.1334], ["O", "2i", 0.2135, 0.3379, 0.9433], ["O", "2i", 0.2453, 0.6764, 0.5542], ["O", "2i", 0.2576, 0.8277, 0.932], ["O", "2i", 0.2901, 0.1719, 0.5461], ["O", "2i", 0.3023, 0.4417, 0.3771], ["O", "2i", 0.4003, 0.5462, 0.7816], ["O", "2i", 0.4125, 0.9919, 0.3172]], "relaxed_in": "r²SCAN", "starting_structure": "a calculated one from the Materials Project"}, "ground_state": {"method": "r²SCAN", "program": "our DFT code", "energy_above_hull_meV_per_atom": 6, "magnetic_order": "none"}, "run_times": {"this_property": ["Our DFT code, r²SCAN single point with Bader charges (32 atoms, 120 k-points): 27 s on 16 vCPUs (AMD EPYC)."]}}